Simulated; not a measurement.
{"formula": "SrGa3Al9O19", "space_group": "P6_3/mmc", "property": "electric field gradients and quadrupole couplings", "method": {"name": "r²SCAN", "program": "dft", "known_error": "In our tests on 74 crystals, 83 quadrupole couplings of various elements lay typically 10% from the measured ones, and within 25% four times in five, though small ones can be far off."}, "notes": ["The gradients are for atoms at rest. Vzz is the tensor's principal value of largest size. A coupling is the size of eQVzz/h, for the isotope's tabulated quadrupole moment Q (Stone, IAEA, INDC(NDS)-0833, 2021). A site's number counts its element's sites in the structure's order.", "The remaining notes are on the crystal's structure and ground state.", "The gap in r²SCAN is typically 20 to 30% too narrow, by our tests."], "values": {"sites": {"Sr": {"Vzz_1e21_V_per_m2": -2.08, "asymmetry": 0.0, "isotope": "87Sr", "quadrupole_coupling_size_MHz": 15.3, "highest_NQR_line_MHz": 2.55}, "Ga1": {"Vzz_1e21_V_per_m2": 17.4, "asymmetry": 0.0, "isotope": "69Ga", "quadrupole_coupling_size_MHz": 72.0, "highest_NQR_line_MHz": 36.0}, "Ga2": {"Vzz_1e21_V_per_m2": 2.42, "asymmetry": 0.0, "isotope": "69Ga", "quadrupole_coupling_size_MHz": 10.0, "highest_NQR_line_MHz": 5.0}, "Al1": {"Vzz_1e21_V_per_m2": -0.188, "asymmetry": 0.0, "Vzz_axis": "along c", "isotope": "27Al", "quadrupole_coupling_size_MHz": 0.668, "highest_NQR_line_MHz": 0.2}, "Al2": {"Vzz_1e21_V_per_m2": 0.28, "asymmetry": 0.0, "Vzz_axis": "along c", "isotope": "27Al", "quadrupole_coupling_size_MHz": 0.993, "highest_NQR_line_MHz": 0.298}, "Al3": {"Vzz_1e21_V_per_m2": 1.27, "asymmetry": 0.55, "Vzz_axis": "at 66° to its shortest bond (to O)", "isotope": "27Al", "quadrupole_coupling_size_MHz": 4.5, "highest_NQR_line_MHz": 1.28}, "O1": {"Vzz_1e21_V_per_m2": 0.91, "asymmetry": 0.0, "isotope": "17O", "quadrupole_coupling_size_MHz": 0.564, "highest_NQR_line_MHz": 0.169}, "O2": {"Vzz_1e21_V_per_m2": 6.28, "asymmetry": 0.0, "isotope": "17O", "quadrupole_coupling_size_MHz": 3.89, "highest_NQR_line_MHz": 1.17}, "O3": {"Vzz_1e21_V_per_m2": 7.89, "asymmetry": 0.21, "isotope": "17O", "quadrupole_coupling_size_MHz": 4.89, "highest_NQR_line_MHz": 1.45}, "O4": {"Vzz_1e21_V_per_m2": 6.18, "asymmetry": 0.02, "isotope": "17O", "quadrupole_coupling_size_MHz": 3.83, "highest_NQR_line_MHz": 1.15}, "O5": {"Vzz_1e21_V_per_m2": -3.85, "asymmetry": 0.59, "isotope": "17O", "quadrupole_coupling_size_MHz": 2.38, "highest_NQR_line_MHz": 0.674}}}, "structure": {"cell": {"a": 5.617, "c": 22.149}, "sites": [["Sr", "2c", "1/3", "2/3", 0.25], ["Ga", "2b", 0, 0, 0.25], ["Ga", "4f", "1/3", "2/3", 0.528], ["Al", "2a", 0, 0, 0], ["Al", "4f", "1/3", "2/3", 0.6901], ["Al", "12k", 0.1682, 0.3364, 0.1093], ["O", "4e", 0, 0, 0.1485], ["O", "4f", "1/3", "2/3", 0.0571], ["O", "6h", 0.8137, 0.6274, 0.25], ["O", "12k", 0.1509, 0.3018, 0.5527], ["O", "12k", 0.4978, 0.9956, 0.1483]], "relaxed_in": "r²SCAN", "starting_structure": "a guess, made by putting other elements into another crystal's structure, and relaxing or resizing it with learned potentials"}, "ground_state": {"method": "r²SCAN", "program": "dft", "energy_above_hull_meV_per_atom": 0, "magnetic_order": "none"}, "notes_on_the_results": {"notes": ["By Löwdin's projections, Al1's p orbital along the axis of Vzz holds 0.42 electrons, and the two across it 0.42 each on average; Al2's p orbital along the axis of Vzz holds 0.42 electrons, and the two across it 0.42 each on average; Al3's p orbital along the axis of Vzz holds 0.41 electrons, and the two across it 0.42 each on average. These counts move charge from anions to cations, so they compare only between sites with like neighbours, and to about 0.03 electron. In our tests an imbalance of under 0.2 electron followed the gradient poorly.", "The remaining notes are on the crystal's structure and ground state.", "The crystal's relaxation began in space group P6_3mc with 64 atoms in the primitive cell, and ended within 0.03 Å of the higher symmetry of space group P6_3/mmc."]}, "run_times": {"this_property": ["r²SCAN single point with electric field gradients (64 atoms, 98 k-points): 25 s on 16 vCPUs (AMD EPYC).", "r²SCAN single point (64 atoms, 98 k-points): 45 s on 16 vCPUs (AMD EPYC).", "Together these used 19 vCPU-minutes."]}}